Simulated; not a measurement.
{"formula": "BaZr(BO3)2", "space_group": "R-3", "property": "point defect", "of": {"defect": "interstitial O"}, "method": {"name": "HSE06 supercell at one k-point, with the atoms held where r²SCAN left them after a search in PBEsol, and corrected for its size", "program": "VASP 6.6.1, with our DFT code for the band gap and the permittivities, and pydefect 0.10.1 for the correction"}, "notes": ["Charges from +2 to −2 were calculated, in a supercell of 60 atoms whose images lie 9.7 Å apart. There, at one mean-value k-point, away from Γ, VASP relaxed 15 defect structures with PBEsol, and then, with r²SCAN, the best at each charge that the defect held. A relaxation stops, often at its first step in the second functional, once it is predicted to gain under 4 meV more in the first or 8 meV in the second, and that gain is counted. One that runs out of steps may have up to 50 meV left. The size correction (after Kumagai and Oba) uses a static permittivity of 13.1 to 14.2 by axis.", "Each charge's spin was chosen at a k-point that splits degenerate levels, and in PBEsol unless another came close there, so a higher one may be the true one. Only its likeliest places were calculated, so a lower one may have been missed. Only the nearest neighbours are listed, so longer bonds may be left out.", "The remaining notes are on the crystal's structure and ground state.", "The gap in r²SCAN is typically 20 to 30% too narrow, by our tests."], "caution": "Some of these results are doubtful; see the notes after them.", "values": {"host_band_gap_eV": 6.05, "stable_charges": [1, 0, -2], "transition_levels": [{"charges": "+1/0", "above_valence_band_eV": 0.36, "below_conduction_band_eV": 5.69}, {"charges": "0/-2", "above_valence_band_eV": 2.22, "below_conduction_band_eV": 3.83}]}, "structure": {"cell": {"a": 5.182, "c": 16.957}, "sites": [["Ba", "3a", 0, 0, 0], ["Zr", "3b", 0, 0, 0.5], ["B", "6c", 0, 0, 0.2384], ["O", "18f", 0.0345, 0.4619, 0.9066]], "relaxed_in": "r²SCAN", "starting_structure": "a calculated one from the Alexandria database"}, "ground_state": {"method": "r²SCAN", "program": "our DFT code", "energy_above_hull_meV_per_atom": 0, "magnetic_order": "none"}, "notes_on_the_results": {"notes": ["VASP then ran HSE06 on four of the defect's structures and on the perfect cell, with the atoms held. Those are the states that were stable in r²SCAN or might become so, and the hybrid hasn't tested any other charge. The valence-band top is the perfect cell's highest level, moved by r²SCAN's step from its k-point to the true top, and the gap of 6.1 eV is HSE06's by our DFT code.", "As the Fermi level rises through the gap, the defect's charge goes from +1 to 0, then −2. (+1/0) lies 0.36 eV above the valence-band top and 5.69 eV below the conduction-band bottom. (0/−2) lies 2.22 eV above the valence-band top and 3.83 eV below the conduction-band bottom. It takes more than one electron at once (negative U), and there the charge −1 lies 0.29 eV higher.", "Counting from the valence-band top, the study from r²SCAN's energies, in the same gap, has (0/−2) at 2.08 eV.", "At a charge of −2, it has 1 B at 1.44 Å and 1 Zr at 2.08 Å. At a charge of 0, it has 1 B at 1.41 Å and 1 O at 1.46 Å, and one O atom has moved 0.9 Å away from it. At a charge of +1, with one unpaired electron and 59% of the atoms' spin on two O, it has 1 O at 1.44 Å.", "At a charge of +1, HSE06 leaves a force of 0.9 eV/Å, net of any in the perfect cell, on an atom, so that state might gain up to some tenths of an eV by relaxing.", "In the study in r²SCAN, the last hole at a charge of +1 is bound hardly more deeply, if at all, than one that traps itself in the perfect crystal, which gains 0.74 eV with its self-interaction avoided. So it may belong or pass to the host, and that charge may not be stable. HSE06 often makes so wide a gap too narrow, by a few tenths of an eV or, in the widest, by over 2 eV, so levels may lie further from one edge or both than is given, and one just inside the true gap may be missed.", "Another form of this crystal is 1 meV per atom lower, so this one may be unstable to a distortion that this supercell can't hold."], "on_the_method": {"known_error": "This sort of defect wasn't checked systematically, but donors' levels deeper than 0.1 eV were 0.3 eV from measured ones on average, and anion vacancies' 0.5 eV."}}, "run_times": {"this_property": ["Our DFT code, r²SCAN single point (10 atoms, 81 k-points): 5 s on 4 vCPUs (Intel Xeon).", "Our DFT code, HSE06 single point with band energies (10 atoms, 50 k-points, bands at 1 k-point): 13 s on 16 vCPUs (Intel Xeon).", "Our DFT code, r²SCAN single point with band energies (10 atoms, 196 k-points, bands at 4 k-points): 8 s on 4 vCPUs (Intel Xeon).", "Our DFT code, r²SCAN DFPT Γ-point phonons, permittivity and Born charges with their ground state (10 atoms, 81 k-points, further k-points of its own for the field's response): 11 s on 16 vCPUs (AMD EPYC).", "pydefect, finite-size charge corrections, 16 runs: 2 to 4 s each on 4 vCPUs, summing to 45 s.", "Its runs, timed or not, include those on the perfect crystal, and the semilocal search for the defect's structures."]}}